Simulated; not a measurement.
{"formula": "SrIn2As2", "space_group": "P6_3/mmc", "property": "relaxed structure and ground state", "method": {"name": "LDA", "program": "dft", "in_general": "The crystal is relaxed with density functional theory in a plane-wave PAW code, using LDA, the local density approximation, with spin. DFT starts from a learned potential's guess (PET-MAD or PET-OMat) where that lies near the starting structure, and from the starting structure too where the guess goes far. A few collinear magnetic orders are tried wherever a moment survives, and the relaxation keeps the starting symmetry unless such an order lowers it. All this is at 0 K, for perfectly ordered crystals, without zero-point energy, spin–orbit coupling, a Hubbard U or long-range dispersion forces.", "caveats": ["Its PAW files were made for PBE, and in tests two programs' LDA formation energies typically differed by 0.01 eV per atom, and by 0.02 in oxides."]}, "values": {"volume_Å3_per_atom": 26.89, "density_g_per_cm3": 5.77, "formation_energy_eV_per_atom": -0.641, "band_gap_eV": 0.0, "magnetic_order": "none"}, "structure": {"cell": {"a": 4.184, "c": 17.74}, "sites": [["Sr", "2a", 0, 0, 0], ["In", "4f", "1/3", "2/3", 0.1727], ["As", "4f", "1/3", "2/3", 0.6078]], "relaxed_in": "LDA", "starting_structure": "a calculated one from the Materials Project", "before_relaxation": {"space_group": "P6_3/mmc", "cell": {"a": 4.259, "c": 18.205}, "sites": [["Sr", "2a", 0, 0, 0], ["In", "4f", "1/3", "2/3", 0.1731], ["As", "4f", "1/3", "2/3", 0.6088]]}}, "notes_on_the_results": {"notes": ["Relaxed SrIn₂As₂: space group P6_3/mmc, 10 atoms in the primitive cell, 26.89 Å³ per atom, 5.77 g/cm³", "Neighbours: Sr has 6 As at 3.08 Å [SrAs₆ octahedron, angles 86 to 94°]. In has 3 As at 2.68 Å and 1 In at 2.74 Å [InAs₃, with angles of 103°]. As has 3 In at 2.68 Å and 3 Sr at 3.08 Å. The shortest Sr–In distance is 3.90 Å.", "Formation energy: −0.641 eV per atom, from fcc Sr (space group Fm-3m), tetragonal In (space group I4/mmm) and grey As (space group R-3m).", "Magnetism: no moments survive from a start with parallel spins.", "Band gap (LDA): none, or under 0.05 eV, as the valence and conduction bands touch or nearly do. They are at most 0.01 eV apart, and the search goes no further. The density of states at the Fermi level, averaged over about 0.1 eV, is under 0.02 per eV per atom."]}, "run_times": {"this_calculation": ["LDA single point, 2 runs (10 atoms): 7 s (72 k-points, spin-polarised) and 8 s (243 k-points) on 4 vCPUs (AMD EPYC).", "LDA relaxation (10 atoms, 98 k-points, 5 steps): 10 s on 4 vCPUs (AMD EPYC).", "LDA single point with band energies, 4 runs (10 atoms, 128 k-points): from 7 s (bands at 14 k-points) to 13 s (bands at 67 k-points) on 4 vCPUs (AMD EPYC), summing to 42 s.", "LDA single point with band energies (10 atoms, 128 k-points, bands at 246 k-points): 8 s on 16 vCPUs (AMD EPYC).", "Together these used 6.6 vCPU-minutes."]}}